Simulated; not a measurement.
{"formula": "Sc4SeS5", "space_group": "C2/m", "property": "lattice thermal conductivity", "of": {"temperature_K": 600}, "method": {"name": "the phonons' Boltzmann equation with three-phonon, four-phonon and isotope scattering, and wave-like tunnelling between branches, on forces from r²SCAN", "program": "The DFT code, phono3py 4.13 and FourPhonon 1.3, with our own scripts for the force constants", "known_error": "In our test of r²SCAN near 300 K on 44 crystals that are bonded in three dimensions, it lay typically 13% above single crystals' measured values and 50% above polycrystals', and one in ten was off by a factor of 2."}, "notes": ["The crystal is taken as perfectly ordered, and any mixing of its elements on one kind of site, as in a solid solution, would usually lower the conductivity, and greatly if their masses differ widely.", "The conductivity is a mean over directions, for the perfect lattice as it is at 0 K, whether or not that survives to this temperature.", "The force constants were fitted to the forces in 142 randomly displaced supercells, with Born charges found by perturbation theory with r²SCAN.", "The strongest bonds set the cubic forces' share, which says little of a loosely held atom.", "The carriers' medians are weighted by the heat that each mode carries, and that of the free path needn't be the product of the other two. These medians follow whichever modes still carry the heat, so more scattering can raise them.", "The carriers' speed along a direction is only its part that way, and the figures that name no direction are of the mean.", "Branches are counted from the lowest at each wavevector.", "The phonons' mesh has 918 wavevectors, and a listed mode's share of the heat is that of all its equivalent wavevectors together. The modes nearest Γ also stand for the longer waves that the mesh misses, so their shares, and those of the lowest frequencies, depend on the mesh.", "Tunnelling between branches is in the conductivity, and is left out of the shares of the heat and of the medians.", "The grains' walls are taken to scatter every phonon. The values by axis within one grain have the bulk crystal's tunnelling.", "An element's sites are numbered in the order in which the structure lists them.", "Wavevectors q are in the reciprocal axes of the conventional cell."], "caution": "The crystal's structure or ground state is in some doubt; see the notes after the results.", "structure": {"cell": {"a": 16.132, "b": 3.732, "c": 7.65, "beta": 105.49}, "sites": [["Sc", "4i", 0.1809, 0, 0.1175], ["Sc", "4i", 0.495, 0, 0.7297], ["Se", "2a", 0, 0, 0], ["S", "2c", 0, 0, 0.5], ["S", "4i", 0.3386, 0, 0.1343], ["S", "4i", 0.3379, 0, 0.674]], "relaxed_in": "r²SCAN", "starting_structure": "a calculated one from the Alexandria database"}, "values": {"conductivity_W_per_m_K": 2.6, "conductivity_by_axis_W_per_m_K": {"a": 2.4, "b": 4.0, "c": 1.6}, "principal_conductivities_W_per_m_K": [1.4, 2.4, 4.0], "isotopically_pure_conductivity_W_per_m_K": 2.6, "conductivity_in_100_nm_grains_W_per_m_K": 2.1, "conductivity_by_axis_within_one_100_nm_grain_W_per_m_K": {"a": 1.8, "b": 3.4, "c": 1.2}, "frequency_below_which_heat_is_carried_in_100_nm_grains_cm-1": {"50%": 77, "90%": 199}, "percent_of_heat_by_the_lowest_three_branches_in_100_nm_grains": 64, "lattice_thermal_diffusivity_mm2_per_s": 1.4, "isochoric_heat_capacity_MJ_per_m3_K": 1.82, "heat_carriers": {"median_free_path_nm": 12, "median_speed_km_per_s": 2.6, "median_lifetime_ps": 4.3, "percent_of_heat_capacity_that_carries_half_the_heat": 1.5}, "heat_carriers_along_the_best_direction": {"median_speed_km_per_s": 2.2, "median_lifetime_ps": 3.5, "percent_of_heat_capacity_that_carries_half_the_heat": 2.0}, "heat_carriers_along_the_worst_direction": {"median_speed_km_per_s": 1.7, "median_lifetime_ps": 8.5, "percent_of_heat_capacity_that_carries_half_the_heat": 0.3}, "frequency_below_which_heat_is_carried_cm-1": {"50%": 66, "90%": 172}, "percent_of_heat_by_frequency_cm-1": {"0 to 50": 35, "50 to 100": 38, "100 to 150": 14, "150 to 200": 5, "200 to 250": 2, "250 to 300": 2, "over 300": 4}, "percent_of_heat_by_branch": {"1": 27, "2": 23, "3": 21, "4": 4, "5": 4, "6": 2, "7 to 30": 19}, "modes_that_carry_the_most_heat": [{"branch": 2, "at": "q = (1/3, 0, 0)", "equivalent_wavevectors": 2, "frequency_cm-1": 23, "speed_km_per_s": 3.1, "lifetime_ps": 77, "percent_of_heat": 3.0}, {"branch": 1, "at": "q = (0, 1/17, 1/9)", "equivalent_wavevectors": 4, "frequency_cm-1": 21, "speed_km_per_s": 2.9, "lifetime_ps": 61, "percent_of_heat": 2.6}, {"branch": 1, "at": "q = (1/3, 0, 0)", "equivalent_wavevectors": 2, "frequency_cm-1": 18, "speed_km_per_s": 2.6, "lifetime_ps": 84, "percent_of_heat": 2.2}, {"branch": 1, "at": "q = (0, 0, 1/9)", "equivalent_wavevectors": 2, "frequency_cm-1": 13, "speed_km_per_s": 2.5, "lifetime_ps": 110, "percent_of_heat": 1.8}, {"branch": 3, "at": "q = (0, 1/17, 0)", "equivalent_wavevectors": 2, "frequency_cm-1": 35, "speed_km_per_s": 6.5, "lifetime_ps": 15, "percent_of_heat": 1.8}, {"branch": 3, "at": "q = (1/3, 1/17, 0)", "equivalent_wavevectors": 4, "frequency_cm-1": 52, "speed_km_per_s": 5.7, "lifetime_ps": 8.2, "percent_of_heat": 1.6}, {"branch": 2, "at": "q = (0, 1/17, 1/9)", "equivalent_wavevectors": 4, "frequency_cm-1": 24, "speed_km_per_s": 3.3, "lifetime_ps": 29, "percent_of_heat": 1.6}, {"branch": 3, "at": "q = (1/3, 1/17, −1/9)", "equivalent_wavevectors": 4, "frequency_cm-1": 58, "speed_km_per_s": 6.0, "lifetime_ps": 6.3, "percent_of_heat": 1.3}], "heat_capacity_weighted_anharmonic_linewidth_percent_of_frequency": 3.3, "cubic_forces_at_classical_thermal_displacements_percent_of_harmonic": 27, "four_phonon_percent_of_heat_carrying_phonons_scattering": 11, "tunnelling_percent_of_conductivity": 11}, "ground_state": {"method": "r²SCAN", "program": "dft", "energy_above_hull_meV_per_atom": 95, "magnetic_order": "none"}, "notes_on_the_results": {"notes": ["The direction of the lowest principal value lies 7° from the normal to a and b.", "The conductivity would be 13% higher without four-phonon scattering, and 1% lower in the relaxation-time approximation.", "Our own correction for the longest sound waves, which phono3py's mesh samples poorly, gives 10% of the conductivity.", "Tunnelling isn't calculated again for the mean values without four-phonon scattering, with one isotope of each element and in grains, but is held at 0.30 W/(m K).", "By the fitted force constants, the lowest optical mode at Γ is 93 cm⁻¹, moving the atoms mostly along b, with 56% of its kinetic energy on Sc (31% on Sc2 and 24% on Sc1), 31% on S (13% on S2 and 10% on S3) and 14% on Se; and the lowest mode of the waves that double the cell, at q = (1, 0, 1/2), is 36 cm⁻¹, with 62% of its kinetic energy on S (23% on S2 and 19% on S1) and 38% on Sc (28% on Sc1). Under 40 cm⁻¹ the fit can be off by tens of cm⁻¹, and can hide a weak instability.", "A separate calculation of its harmonic spectrum, by frozen waves, found no imaginary mode at its own wavevectors.", "The remaining notes are on the crystal's structure and ground state.", "In r²SCAN, a gap as narrow as this crystal's is often half the real one, or less."]}, "run_times": {"this_property": ["Drawing of randomly displaced supercells: 1 s on 4 vCPUs (Intel Xeon).", "r²SCAN single point, 98 runs: from 30 s to 2.7 min (both of those: 30 atoms, 3×3×3 k-mesh) on 4 vCPUs, summing to 2.0 h.", "r²SCAN single point, 40 runs: from 10 s (30 atoms, 3×3×3 k-mesh) to 55 s (50 atoms, 48 k-points) on 16 vCPUs, summing to 14 min.", "r²SCAN single point, 8 runs (50 atoms): from 3 s (18 k-points) to 4 s (28 k-points) on one H100 GPU, summing to 26 s.", "r²SCAN DFPT permittivity and Born charges with their ground state (10 atoms, 200 k-points, further k-points of its own for the field's response): 59 s on 16 vCPUs (AMD EPYC).", "phono3py and FourPhonon, phonon Boltzmann transport with three-phonon scattering and randomly sampled four-phonon processes, after a fit of force constants to given forces (10 atoms, 918 three-phonon q-points): 5.5 min on 16 vCPUs (Intel Xeon).", "Together these used 14 vCPU-hours and 26 s of an H100."]}}